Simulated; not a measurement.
{"formula": "Cs2PdI2Br4", "space_group": "I4/mmm", "property": "surface energy and band edges", "of": {"face": "(1 1 2)", "termination": "Br, with I at 0.32 Å beneath it as cut"}, "method": {"name": "r²SCAN+rVV10 on a slab, with HSE06 for the band edges that are marked so", "program": "dft", "known_error": "In our tests on ten faces, ionisation energies were on average 0.4 eV off in HSE06 and 0.8 in r²SCAN, and up to 1.1 and 1.7 too low (MgO), and seven faces' affinities 0.3 and 0.4 eV off on average, and up to 0.9 and 1.2; the surface energy is untested."}, "notes": ["The cut breaks 9.1 Cs–Br (3.75 Å), 4.5 Cs–I (4.28 Å) and 2.3 Pd–I (3.01 Å) bonds per nm², for the two new faces together.", "The slab is bare and stoichiometric. A learned potential (PET-OMat) chose its cut and starting positions, from which r²SCAN+rVV10 relaxed it, with its middle held. A reconstruction may have been missed.", "The remaining notes are on the crystal's structure and ground state.", "With spin–orbit coupling a gap in r²SCAN+rVV10 is usually too narrow, so it needn't be nearer the real one than the gap without."], "caution": "The crystal's structure or ground state is in some doubt; see the notes after the results.", "structure": {"cell": {"a": 8.414, "c": 8.889}, "sites": [["Cs", "4d", 0, 0.5, 0.25], ["Pd", "2a", 0, 0, 0], ["I", "4e", 0, 0, 0.3382], ["Br", "8h", 0.2066, 0.2066, 0]], "relaxed_in": "r²SCAN+rVV10", "starting_structure": "a measured one from the Crystallography Open Database", "slab": {"atoms": 45, "thickness_A": 17.8, "surface_cell": {"a": 7.43, "b": 11.9, "gamma": 90.0}}}, "values": {"surface_energy_J_per_m2": 0.24, "ionisation_energy_eV": 5.84, "electron_affinity_eV": 5.2, "ionisation_energy_hse06_eV": 6.26, "electron_affinity_hse06_eV": 5.05, "gap_at_face_eV": 0.64, "tensile_surface_stress_averaged_over_directions_N_per_m": 0.1, "outer_atoms_move_out_from_slab_middle_A": {"Br": 0.0}}, "ground_state": {"method": "r²SCAN+rVV10", "program": "dft", "energy_above_hull_meV_per_atom": 0, "magnetic_order": "none"}, "notes_on_the_results": {"notes": ["The values leave out spin–orbit coupling, which takes the crystal's gap from 0.64 to 0.43 eV, and can move both band edges.", "The remaining notes are on the crystal's structure and ground state.", "In our tests on compounds of Rh, Ir, Pd, Pt or Au with oxygen or a halogen, so narrow a gap in r²SCAN+rVV10 was typically 45 to 65% narrower than HSE06's, which may itself be too wide."]}, "run_times": {"this_property": ["The learned potential PET-OMat, first guess at the structure, which DFT may not use (9 atoms): 8 s on 4 vCPUs (Intel Xeon).", "The learned potential PET-OMat, screening and relaxations of candidate slabs, 3 runs (at most 128 atoms): from 35 s (1 face) to 4.8 min (12 faces) on 16 vCPUs (AMD EPYC), summing to 6.0 min.", "r²SCAN+rVV10 single point, 16 runs: from 19 s (18 atoms, 48 k-points) to 9.3 min (72 atoms, 32 k-points, cell with vacuum) on 16 vCPUs (Intel Xeon), summing to 36 min.", "r²SCAN+rVV10 single point, 4 runs: from 14 s (9 atoms, 96 k-points) to 40 s (27 atoms, 4 k-points, cell with vacuum) on 4 vCPUs (Intel Xeon), summing to 1.7 min.", "r²SCAN+rVV10 relaxation in a fixed cell, 9 runs (cell with vacuum): from 28 s (27 atoms, 9 k-points, 4 steps) to 8.7 min (72 atoms, 15 k-points, 6 steps) on 16 vCPUs (Intel Xeon), summing to 20 min.", "r²SCAN+rVV10 single point with band energies, 3 runs (cell with vacuum): from 64 s (36 atoms, 16 k-points, bands at 13 k-points) to 2.2 min (45 atoms, 12 k-points, bands at 14 k-points) on 16 vCPUs (Intel Xeon), summing to 4.9 min.", "r²SCAN+rVV10 single point with band energies, 2 runs (9 atoms, bands at 1 k-point): 8 s (4×4×4 k-mesh) and 9 s (75 k-points) on 4 vCPUs (Intel Xeon).", "HSE06 single point with band energies (9 atoms, 75 k-points, bands at 2 k-points): 49 s on 16 vCPUs (Intel Xeon).", "HSE06 single point, 4 runs (cell with vacuum): from 1.9 min (27 atoms, 4 k-points) to 17 min (54 atoms, 6 k-points) on 16 vCPUs (Intel Xeon), summing to 24 min.", "Together these used 25 vCPU-hours.", "These runs were for 4 cuts of its faces together."]}}